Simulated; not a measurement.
{"formula": "In3AsSe6", "space_group": "P-1", "property": "point defect", "of": {"defect": "Mg on In's site", "site": ["In", "2i", 0.347, 0.6409, 0.6429]}, "method": {"name": "r²SCAN+rVV10 supercell at one k-point, searched from several starting structures in PBEsol, corrected for its size, and set against HSE06's band edges", "program": "VASP 6.6.1, with our DFT code for the band edges and the permittivity, and pydefect 0.10.1 for the correction", "known_error": "Twenty-four acceptors' levels were 0.26 eV from measured ones on average, and mostly too deep; formation energies were 0.5 eV off for Schottky and Frenkel pairs, nearly all in halides, and a like calculation of neutral oxygen vacancies was 0.8 eV off."}, "notes": ["Only the nearest neighbours are listed, so longer bonds may be left out."], "caution": "Some of these results are doubtful; see the notes after them.", "values": {"host_band_gap_eV": 1.41, "stable_charges": [0, -1], "transition_levels": [{"charges": "0/-1", "above_valence_band_eV": 0.03, "below_conduction_band_eV": 1.38, "kind": "shallow acceptor"}], "formation_energy_with_fermi_level_at_valence_band_top_eV": {"+1": 0.91, "0": 0.85, "-1": 0.89}, "formation_energy_with_fermi_level_in_mid_gap_eV": 0.18, "growth_for_these_energies": {"favours_the_defect": "most", "chemical_potentials_from_elements_at_0_K_eV": {"Mg": -3.03, "In": -1.69}, "in_equilibrium_with": ["the phases into which the crystal would decompose, in its place", "elemental Se", "solid In₂Se₃ (structure by analogy)", "solid MgIn₂Se₄ from the Materials Project"]}}, "structure": {"cell": {"a": 4.043, "b": 11.41, "c": 12.851, "alpha": 108.5, "beta": 92.4, "gamma": 102.27}, "sites": [["In", "2i", 0.0411, 0.1721, 0.1185], ["In", "2i", 0.2369, 0.6769, 0.2775], ["In", "2i", 0.347, 0.6409, 0.6429], ["As", "2i", 0.1261, 0.0899, 0.7663], ["Se", "2i", 0.0459, 0.192, 0.3383], ["Se", "2i", 0.2651, 0.5461, 0.4054], ["Se", "2i", 0.2572, 0.9506, 0.0939], ["Se", "2i", 0.2898, 0.3358, 0.8579], ["Se", "2i", 0.2704, 0.9144, 0.3806], ["Se", "2i", 0.3694, 0.6657, 0.8599]], "relaxed_in": "r²SCAN+rVV10", "starting_structure": "a calculated one from the Alexandria database"}, "ground_state": {"method": "r²SCAN+rVV10", "program": "our DFT code", "energy_above_hull_meV_per_atom": 35, "magnetic_order": "none"}, "notes_on_the_results": {"notes": ["Charges from +1 to −1 were calculated, in a supercell of 60 atoms whose images lie 12.1 Å apart. There, at one mean-value k-point, away from Γ, VASP relaxed twelve defect structures with PBEsol, and then, with r²SCAN+rVV10, the best at each charge that the defect held. A relaxation stops, often at its first step in the second functional, once it is predicted to gain under 4 meV more in the first or 8 meV in the second, and that gain is counted. One that runs out of steps may have up to 50 meV left. The size correction (after Kumagai and Oba) uses a static permittivity of 13.2 to 18.9 by axis. Of three sites it is on the one that is lowest at a charge of −1, by 0.06 and 0.20 eV in PBEsol. Its other charges were started only there, and on another site its levels may differ.", "Aligned by the mean electrostatic potential, HSE06's valence-band top lies 0.20 eV below r²SCAN+rVV10's, and its conduction-band bottom 0.18 eV above r²SCAN+rVV10's, whose gap is 1.04 eV with the supercell's settings. Unless it is said below, a deep level stays put while those edges move, so its depth changes by that edge's shift.", "The level (0/−1) is shallow: no deeper state of its hole was found by a search that began in PBEsol, and a hydrogen-like model with a calculated band mass of 0.64 free-electron masses binds it by roughly 0.033 eV. No positive state was found to be stable in the gap (though the crossing (+1/−1) lies only 0.01 eV inside the valence band).", "At a charge of −1, it has 6 Se at 2.69 to 2.85 Å, where In had 6 Se at 2.69 to 2.87 Å.", "At a charge of +1 it or the atoms near it can rearrange, but the best such structure that was found misses being stable by 0.06 eV where it comes nearest: it has 6 Se at 2.63 to 2.77 Å, where In had 6 Se at 2.69 to 2.87 Å, and lies 0.4 Å off the site, and one In atom has moved 1.1 Å away from the defect's site, and two Se have formed a bond of 2.44 Å.", "These energies put the crystal 35 meV per atom above its competing phases of other formulas, so it is taken as level with them, which narrows the chemical potentials' range or fixes them.", "With the Fermi level less than 0.53 eV below the conduction-band bottom its energy is below zero, so it would form until it had pushed the Fermi level back.", "The remaining notes are on the crystal's structure and ground state.", "The crystal's relaxation moved far from the starting structure.", "The crystal's strongest bonds, judged by their lengths, formed layers before its relaxation, and now form a three-dimensional network.", "At its size, the gap in r²SCAN+rVV10 is typically 20 to 40% too narrow, by our tests, and can be under half the real one."]}, "run_times": {"this_property": ["Our DFT code, r²SCAN single point, 2 runs (20 atoms): 23 s (20 k-points) and 40 s (90 k-points) on 4 vCPUs.", "Our DFT code, r²SCAN single point with band energies, 3 runs (20 atoms, 20 k-points): from 16 s (bands at 30 k-points) to 25 s (bands at 75 k-points) on 16 vCPUs, summing to 66 s.", "Our DFT code, r²SCAN single point with band energies, 2 runs (20 atoms): 33 s (48 k-points, bands at 4 k-points) and 1.9 min (20 k-points, bands at 61 k-points) on 4 vCPUs.", "Our DFT code, HSE06 single point with band energies (20 atoms, 24 k-points, bands at 6 k-points): 3.7 min on 32 vCPUs (AMD EPYC).", "Our DFT code, r²SCAN DFPT Γ-point phonons, permittivity and Born charges with their ground state (20 atoms, 32 k-points, further k-points of its own for the field's response): 5.3 min on 16 vCPUs (Intel Xeon).", "pydefect, finite-size charge corrections, 11 runs: 2 to 3 s each on 4 vCPUs (AMD EPYC), summing to 23 s.", "Its runs, timed or not, include those on the perfect crystal, and any on an element, but not those behind its hull of competing phases."]}}